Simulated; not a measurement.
{"formula": "KSrUCl6", "space_group": "P-31c", "property": "orbital make-up of the electronic states", "method": {"name": "r²SCAN+U (U = 1 eV on uranium), with Löwdin's projections of the states", "program": "dft", "known_error": "We haven't tested it with a U on an f shell, and without a U another choice of orbitals often changes a share by 10 to 60% of itself, and typically moves a centre by 0.1 eV, or by 0.3 for an early metal's d and 0.7 for a metal's p."}, "notes": ["The DFT code projects the states on free atoms' orbitals, made orthogonal by Löwdin's method, and our own script averages over energy, so counts and shares are approximate.", "A shell's centre is the mean energy of the middle 80% of its filled states, over all its element's atoms, and its marks are the means around their 10% and 90% points. Its count includes its share of the bonds, so a formally empty shell has one too.", "Energies are from the valence-band top, and states are counted down to −12 eV, or −17 for K 3p, U 6d and Cl 3p. A shell may have gaps between its marks, so its centre is a mean and needn't be a level. Weight in a distant band can pull a mark far out, and the centre too.", "The U lowers the filled states of the shell that it acts on and raises the empty ones, so these figures depend on its size.", "In reality the 5f states of U are much changed by spin–orbit coupling and by correlation, which are left out, so their figures are only a rough guide.", "The shares of the highest filled and the lowest empty state are means over any states that are degenerate with them. Those within 0.3 eV can differ, since a flatter band nearby can outweigh that state.", "The rest of the states lies in shells that aren't named, such as most elements' outer s, or in no orbital, as between the atoms. Most metals' empty p shells aren't projected on, so their neighbours' counts and shares take in part of that weight.", "The empty d shell of Sr is projected on for the shares, and not for the counts.", "The d shells of Sr and U are wide enough to take in part of the neighbours' states, so their weight in the filled states can be too high.", "The remaining notes are on the crystal's structure and ground state.", "The ground state's moments on uranium are the spins alone, without the orbital moments that spin–orbit coupling brings. The real moments on uranium, and their order, may be quite different, or they may vanish.", "In our tests on UO₂, CeO₂ and CeF₃, the gap in r²SCAN+U was about 1 to 3 eV too narrow (against the measured gaps in Chen and Kaltsoyannis, J. Phys. Chem. C 126, 11426, 2022; Lukens et al., Chemical Science, 2023; and Itoh et al., Journal of Luminescence, 2009).", "With spin–orbit coupling a gap in r²SCAN+U is usually too narrow, so it needn't be nearer the real one than the gap without.", "r²SCAN+U can choose the wrong magnetic order, or give one to a crystal that really has none."], "caution": "The crystal's structure or ground state is in some doubt; see the notes after the results.", "structure": {"cell": {"a": 7.466, "c": 12.885}, "sites": [["K", "2b", 0, 0, 0], ["Sr", "2c", "1/3", "2/3", 0.25], ["U", "2d", "2/3", "1/3", 0.25], ["Cl", "12i", 0.0121, 0.3664, 0.6317]], "relaxed_in": "r²SCAN+U (U = 1 eV on uranium)", "starting_structure": "a calculated one from the Alexandria database"}, "values": {"filled_shells": {"K 3p": {"electrons_per_atom": 6.0, "centre_eV": -14.16, "lower_mark_eV": -14.2, "upper_mark_eV": -14.1}, "U 6d": {"electrons_per_atom": 1.6, "centre_eV": null, "lower_mark_eV": null, "upper_mark_eV": -4.1}, "U 5f": {"electrons_per_atom": 3.2, "centre_eV": -0.06, "lower_mark_eV": -2.1, "upper_mark_eV": 0.0}, "Cl 3p": {"electrons_per_atom": 5.6, "centre_eV": -4.04, "lower_mark_eV": -4.8, "upper_mark_eV": -3.5}}, "shares_within_0.3_eV_of_the_valence_band_top_percent": {"U 5f": 96, "Cl 3p": 3}, "shares_within_0.3_eV_of_the_conduction_band_bottom_percent": {"U 5f": 78, "U 6d": 9, "Sr 4d": 4, "Cl 3p": 4, "the rest": 4}, "shares_of_the_highest_filled_state_percent": {"U 5f": 96, "Cl 3p": 4}, "shares_of_the_lowest_empty_state_percent": {"U 5f": 48, "U 6d": 30, "Sr 4d": 12, "Cl 3p": 5, "the rest": 5}, "other_spins_edge_below_the_valence_band_top_eV": 3.29, "other_spins_edge_above_the_conduction_band_bottom_eV": 0.39, "top_and_bottom_have_opposite_spins": false}, "ground_state": {"method": "r²SCAN+U", "program": "dft", "energy_above_hull_meV_per_atom": 55, "magnetic_order": "ferromagnetic", "kind_of_order_is_decided_in_this_method": false}, "notes_on_the_results": {"notes": ["Part of U 6d lies far down, among the s bands, which pull its lower mark down to −16.2 eV, and can pull its centre too, which comes out at −6.45 eV, so neither is given as a value.", "The highest energy at which K 3p holds most of the states is −14.13 eV, and the next band begins 9.00 eV above that.", "The remaining notes are on the crystal's structure and ground state.", "The magnetic order is undecided, since the lowest states are too close to rank with confidence. The spins lie 7.5 Å or more apart and hardly couple, so they would be paramagnetic at all but the lowest temperatures.", "The electrons with a U may settle in several states, and this is the lowest that a search found in this cell."]}, "run_times": {"this_property": ["r²SCAN+U single point with density of states, 2 runs (18 atoms, 48 k-points, 405-point k-mesh for the density of states, spin-polarised): 90 s to 2.2 min each on 16 vCPUs (Intel Xeon).", "Of these, the runs added for the analysis of the shells (methods run: r²SCAN+U) used 35 vCPU-minutes.", "Of these, the runs added for the analysis of the band edges (methods run: r²SCAN+U) used 24 vCPU-minutes.", "A calculation may also rest on runs that weren't added for it."]}}